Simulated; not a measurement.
{"formula": "Ba3Lu4O9", "space_group": "R32", "property": "point defect", "of": {"defect": "O vacancy", "site": ["O", "9d", 0.5498, 0, 0]}, "method": {"name": "r²SCAN supercell at one k-point, searched from several starting structures in PBEsol, corrected for its size, and set against HSE06's band edges", "program": "VASP 6.6.1, with our DFT code for the band edges and the permittivity, and pydefect 0.10.1 for the correction", "known_error": "Seven anion vacancies' levels were 0.6 eV from measured ones on average; formation energies were 0.5 eV off for Schottky and Frenkel pairs, nearly all in halides, and a like calculation of neutral oxygen vacancies was 0.8 eV off."}, "notes": ["Charges from +2 to 0 were calculated, in a supercell of 64 atoms whose images lie 10.8 Å apart. There, at one mean-value k-point, away from Γ, VASP relaxed eight defect structures with PBEsol, and then, with r²SCAN, the best at each charge that the defect held. A relaxation stops, often at its first step in the second functional, once it is predicted to gain under 4 meV more in the first or 8 meV in the second, and that gain is counted. One that runs out of steps may have up to 50 meV left. The size correction (after Kumagai and Oba) uses a static permittivity of 21 to 58 by axis.", "The remaining notes are on the crystal's structure and ground state.", "The gap in r²SCAN is typically 20 to 30% too narrow, by our tests."], "caution": "Some of these results are doubtful; see the notes after them.", "structure": {"cell": {"a": 5.999, "c": 24.889}, "sites": [["Ba", "3a", 0, 0, 0], ["Ba", "6c", 0, 0, 0.4183], ["Lu", "6c", 0, 0, 0.157], ["Lu", "6c", 0, 0, 0.2819], ["O", "9d", 0.5498, 0, 0], ["O", "18f", 0.0121, 0.4611, 0.4436]], "relaxed_in": "r²SCAN", "starting_structure": "a calculated one from the Open Quantum Materials Database"}, "values": {"host_band_gap_eV": 4.7, "stable_charges": [2, 1, 0], "further_charges_may_be_stable": true, "transition_levels": [{"charges": "+2/+1", "above_valence_band_eV": 2.97, "below_conduction_band_eV": 1.73}, {"charges": "+1/0", "above_valence_band_eV": 3.88, "below_conduction_band_eV": 0.81}], "formation_energy_with_fermi_level_at_valence_band_top_eV": {"+2": -5.69, "+1": -2.72, "0": 1.17}, "formation_energy_with_fermi_level_in_mid_gap_eV": -0.99, "growth_for_these_energies": {"favours_the_defect": "most", "chemical_potentials_from_elements_at_0_K_eV": {"O": -5.58}, "in_equilibrium_with": ["elemental Ba", "solid BaLu₂O₄ from the Materials Project"]}, "opposite_growth": {"chemical_potentials_from_elements_at_0_K_eV": {"O": -1.1}, "in_equilibrium_with": ["O₂ gas at 1000 K and 1 bar"], "adds_to_formation_energy_eV": 4.48}, "unpaired_electrons": {"+2": 0, "+1": 1, "0": 0}, "capture_of_a_carrier": {"charge_before": 1, "captures": "hole", "zero_phonon_line_eV": 2.97, "relaxation_energy_eV": 0.92, "mean_phonon_energy_meV": 41, "huang_rhys_factor": 22.5, "classical_barrier_to_nonradiative_capture_eV": 1.15, "emission_peak_if_radiative_eV": 2.05, "emission_width_at_300_K_eV": 0.56}}, "ground_state": {"method": "r²SCAN", "program": "our DFT code", "energy_above_hull_meV_per_atom": 8, "magnetic_order": "none"}, "notes_on_the_results": {"notes": ["The perfect crystal gains by a distortion that a defect or a carrier set off in another calculation, so it is probably unstable at 0 K, and these numbers are for the undistorted form.", "From another starting structure this defect rearranged the whole cell, so a lower form exists, its energies are upper limits, and its levels may be wrong.", "Aligned by the mean electrostatic potential, HSE06's valence-band top lies 0.97 eV below r²SCAN's, and its conduction-band bottom 0.16 eV above r²SCAN's, whose gap is 3.57 eV with the supercell's settings. Unless it is said below, a deep level stays put while those edges move, so its depth changes by that edge's shift.", "At a charge of +2, its 2 nearest Lu (at first 2.17 Å away) move about 0.15 Å outwards. At a charge of +1, with one unpaired electron and 67% of the atoms' spin on two Lu and three Ba, its 2 nearest Lu (at first 2.17 Å away) move about 0.05 Å outwards. At a charge of 0, its 2 nearest Lu (at first 2.17 Å away) move by under 0.05 Å on average.", "At a charge of +1 the defect can capture a hole from the valence-band top, which frees 2.97 eV. The atoms then move, by 3.8 amu^½ Å in mass-weighted distance, and give 0.92 eV to phonons, so the emission peaks at 2.05 eV. Of that relaxation, 0.36 eV is the correction for the cell's size, mostly for the ions' polarisation beyond it. The motion and its forces are only those within the cell. By the forces that set off that motion, the phonons' mean energy is 41 meV, and so the Huang–Rhys factor is 23. That makes the band 0.46 eV wide at half its height in the cold, and 0.56 eV at 300 K. The two states' parabolas cross 1.2 eV up, which is the classical barrier to capture without light. Any error in HSE06's gap passes into these energies. Stiff modes rule the phonons' mean energy, so the Huang–Rhys factor is a lower bound. In our tests in GaN, this method's emission peaks were 0.15 to 0.9 eV too low.", "It didn't settle on every site, so a lower one may have been missed. No run was made at a negative charge, since the search stops where PBEsol shows no level of the defect's own for more electrons, so such a state isn't ruled out.", "O₂ is taken as no richer than at 1000 K and 1 bar, and all else is at 0 K. With the Fermi level less than 2.85 eV above the valence-band top its energy is below zero, so it would form until it had pushed the Fermi level back.", "HSE06 often makes so wide a gap too narrow, by a few tenths of an eV or, in the widest, by over 2 eV, so levels may lie further from one edge or both than is given, and one just inside the true gap may be missed. The edges' error also passes into the formation energies of charged states, and of those with a shallow or localised carrier.", "The remaining notes are on the crystal's structure and ground state.", "The crystal lies 8 meV per atom above another structure of this formula, one from the Materials Project in space group R3."]}, "run_times": {"this_property": ["Our DFT code, r²SCAN single point (16 atoms, 49 k-points): 8 s on 4 vCPUs (AMD EPYC).", "Our DFT code, HSE06 single point with band energies (16 atoms, 25 k-points, bands at 4 k-points): 2.3 min on 16 vCPUs (Intel Xeon).", "Our DFT code, r²SCAN single point with band energies (16 atoms, 108 k-points, bands at 4 k-points): 12 s on 4 vCPUs (AMD EPYC).", "Our DFT code, r²SCAN DFPT Γ-point phonons, permittivity and Born charges with their ground state (16 atoms, 49 k-points, further k-points of its own for the field's response): 56 s on 16 vCPUs (AMD EPYC).", "pydefect, finite-size charge corrections, 9 runs: 2 to 3 s each on 4 vCPUs, summing to 21 s.", "Its runs, timed or not, include those on the perfect crystal, and any on an element, but not those behind its hull of competing phases."]}}